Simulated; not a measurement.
{"formula": "Ba2Mg3InGe4", "space_group": "P-4m2", "property": "plasma frequency and Fermi velocity", "method": {"name": "r²SCAN", "program": "The DFT code and BoltzTraP2 26.3.1", "known_error": "In our tests on 28 metals, its plasma frequencies missed the measured ones by 13% in the median and were mostly too high, most of all in the magnets Fe and FeSn, at 1.7 and 2.6 times the measured."}, "notes": ["BoltzTraP2 interpolated the bands from 216 irreducible k-points. The sums over the Fermi surface are at 300 K, without spin–orbit coupling. The plasma frequency is Drude's, unscreened. All electrons are taken to have one mean free path λ, which isn't calculated. Correlations that make electrons heavier are left out."], "structure": {"cell": {"a": 4.74, "c": 11.203}, "sites": [["Ba", "2g", 0, 0.5, 0.263], ["Mg", "1a", 0, 0, 0], ["Mg", "2g", 0, 0.5, 0.6183], ["In", "1b", 0.5, 0.5, 0], ["Ge", "1c", 0.5, 0.5, 0.5], ["Ge", "1d", 0, 0, 0.5], ["Ge", "2g", 0, 0.5, 0.8615]], "relaxed_in": "r²SCAN", "starting_structure": "a calculated one from the Alexandria database"}, "values": {"plasma_frequency_eV": 4.38, "rms_fermi_velocity_1e5_m_per_s": 11.2, "resistivity_times_mean_free_path_1e-16_ohm_m2": 31.4, "lowest_plasma_frequency_eV": 0.86, "highest_plasma_frequency_eV": 5.33, "resistivity_times_mean_free_path_along_best_axis_1e-16_ohm_m2": 21.6, "resistivity_times_mean_free_path_along_worst_axis_1e-16_ohm_m2": 334}, "ground_state": {"method": "r²SCAN", "program": "dft", "energy_above_hull_meV_per_atom": 34, "magnetic_order": "none"}, "notes_on_the_results": {"notes": ["The plasma frequency is 5.33 eV in the ab plane and 0.86 along c, with a root mean square of 4.38. On their own k-mesh, these sums have 0.15 states per eV and atom at the Fermi level.", "The resistivity times λ is 21.6 × 10⁻¹⁶ Ω m² in the ab plane and 334 along c, with a harmonic mean of 31.4."]}, "run_times": {"this_property": ["r²SCAN single point with band energies (10 atoms, 196 k-points, bands at 40 k-points): 25 s on 4 vCPUs (AMD EPYC).", "r²SCAN single point with band energies, 4 runs (10 atoms, 196 k-points): from 13 s (bands at 92 k-points) to 26 s (bands at 320 k-points) on 16 vCPUs (AMD EPYC), summing to 82 s.", "BoltzTraP2, band interpolation and Boltzmann transport, 3 runs (10 atoms, 5 bands): from 5 s (92 irreducible k-points) to 8 s (40 irreducible k-points) on 4 vCPUs (AMD EPYC), summing to 20 s.", "Together these used 25 vCPU-minutes."]}}